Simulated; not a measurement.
{"property": "formation energy and charge levels of a defect in a 2D semiconductor or insulator", "host": "monolayer PtS₂ (1T)", "formula": "PtS2", "defect": "an adatom of Co", "symbol": "Co_ad", "series": ["Adatoms on monolayer PtS₂, with what is put in changing", "Monolayers with Co as an adatom, with the host changing"], "method": "Plane-wave PAW DFT in our DFT code, on a free-standing monolayer that repeats only in its plane, with no symmetry and no vibrations. r²SCAN+rVV10 made 124 rough relaxations in a cell of 36 sites at one k-point, from different sites, remade bonds, random moves and net spins, and from the lowest neutral shapes among 120 relaxations in a learned potential. The search had no starts from the learned potential PET-MAD. In 3,051 other cases its starts gave a neutral form over 0.1 eV (4% of a typical gap) below the other first starts' in 1.0%, and such a form of another defect in 2.4%. That test covered only neutral states. r²SCAN+rVV10 relaxed the lowest few at each charge in the main cell of 75 sites at Γ, and HSE06, which has no dispersion here, relaxed the lowest few of those, and each charge's shape at the next. r²SCAN+rVV10 also tried HSE06's lowest. rev-vdW-DF2 relaxed only r²SCAN+rVV10's lowest, or failing that HSE06's. Each of these three functionals has its own lattice, which is held. Forces were brought under 0.025 eV/Å. The charges from −2 to +2 were tried. The screened hybrid is a single point on HSE06's structure. It is r²SCAN with a share of exact exchange that follows the sheet's calculated screening, from 7% at short range to 100% at long range. Spin–orbit coupling is only in the values that name it, which are single points with any moment along the normal. Each listed charge's lowest state in the main cell was tested by our DFT code's search for lower electronic states. A charged cell is corrected to a lone defect by our own form of the dielectric-slab correction (after Komsa and others, Phys. Rev. X 4, 031044), with r²SCAN+rVV10's static polarisabilities and the far atoms' potentials.", "lab_check_and_known_error": "This kind missed its lab check for levels, sites and ionisation energies, and passed it for the type of doping. The levels were measured by tunnelling in Mo and W dichalcogenides on substrates, while these sheets are free, and are themselves uncertain by 0.1 to 0.35 eV. With spin–orbit shifts added, HSE06's one-electron levels missed 21 measured depths by 0.30 eV on average (14% of the gap, against a mark of 10%), mostly by being shallower, and ordered 87% of clearly different pairs rightly. Its charge transition levels missed 12 by 0.29 eV (15%), the screened hybrid's by 0.27 (14%), and both ordered only 55% rightly. HSE06 had the measured type of doping in 24 of 26 cases, and the site, shape or spin in 10 of 14, some of them measured on thicker crystals, and two hosts' ionisation energies missed by 3% on average. Before doubtful measurements were set aside those were 25 of 29, 10 of 15 and, for three hosts, 6%. No formation energy was checked against a measurement. In r²SCAN+rVV10, and mostly in Mo and W dichalcogenides, a cell about twice as large moved formation energies and levels by 0.02 eV on average (under 1% of the mean energy or gap), though a shallow carrier's can move by 0.2. In that functional VASP repeated 49 formation energies to 0.02 eV on average (0.7% of their mean size), and 99 levels to under 0.01 eV (0.3% of the gap). In 59 cases from across this kind, a search with three times the starts found an HSE06 state that was over 0.1 eV lower (4% of a typical gap) at 10 of 195 charges, by up to 0.85 eV, though at none in a Mo or W dichalcogenide.", "definitions": "A defect counts as named while its guests stay near their sites and no other atom leaves its own by most of a bond. Other defects of the same atoms, such as swaps, weren't searched in full. Charge transition levels are thermodynamic, between the lowest shapes and spins found at each charge, and include the weakly screened energy of charging a sheet in vacuum. Of the band gaps, only the screened hybrid's and G₀W₀'s have that energy too, so a level just beyond another method's edge (a negative depth) can be inside a free sheet's gap. The screened hybrid's depths can be a few tenths of an eV too large, as its gap is mostly wider than G₀W₀'s and lacks spin–orbit coupling. A substrate or a dielectric would narrow the gap, and make donors and acceptors shallower. A carrier spreads over the cell if its mean weight on the outer half of the atoms is over 60% of that on all. A charge that is only such a carrier isn't counted, and a method that doesn't hold a charge has no value for its levels. A defect that is positive at mid-gap acts as a donor, and one that is negative as an acceptor, while a neutral one may still be a deep trap. There two charges are given where a level lies within 0.1 eV, and a neutral defect's spread carrier counts as given up. The screening length is 2π times the in-plane polarisability. One-electron levels are Kohn–Sham eigenvalues above that method's valence band, aligned by the far atoms with no charge correction. They're among the ten bands on either side of the last filled one, less those that spread over the cell. Without spin or spin–orbit coupling each holds two electrons. HSE06's solid reservoirs have r²SCAN+rVV10's cells, which are scaled to its own minimum unless they hold layers, chains or molecules. In a limit that is rich in one of the host's elements, the monolayer sets the other's, and no further compound is considered. A method in which the monolayer is unstable against its elements has no such limits. Heights count from the bent sheet, and nearest atoms are in Å from the defect's middle, with z along the normal. Moments are Hirshfeld's. A small v is a vacancy.", "notes": ["HSE06 suits metals poorly, so its formation energies that rest on metallic Pt are less sure, though the levels don't rest on that. In HSE06, r²SCAN+rVV10 and rev-vdW-DF2 that metal has a cohesion of about 4.9, 6.1 and 5.9 eV an atom.", "The functionals differ over magnetic metals, and HSE06 suits them least, so formation energies from metallic Co are less sure, though the levels don't rest on that. In HSE06, r²SCAN+rVV10 and rev-vdW-DF2 that metal has 2.0, 1.7 and 1.6 μB, and a cohesion of 3.2, 4.9 and 5.2 eV an atom.", "In HSE06 neutral Co_ad is metastable, since the same atoms are lower as another defect, which is described at the end. No barrier between them was calculated, and no other neutral value is of that form.", "At the charge 0 the atoms ended as another defect than HSE06's, or didn't settle, in r²SCAN+rVV10, rev-vdW-DF2 and r²SCAN+rVV10 with spin–orbit coupling, so those values are left out.", "In r²SCAN+rVV10 the level to the charge -2 lies well inside the conduction band, and isn't listed."], "host_values": {"lattice_constants_Å": {"HSE06": [3.525], "r²SCAN+rVV10": [3.524], "rev-vdW-DF2": [3.551]}, "bonds_in_HSE06_Å": {"Pt–S": [2.38]}, "band_gap_eV": {"HSE06": 2.69, "screened hybrid": 3.16, "r²SCAN+rVV10": 2.06, "rev-vdW-DF2": 1.76, "r²SCAN+rVV10 with spin–orbit coupling": 2.02, "G₀W₀ from r²SCAN, on HSE06's structure": 3.03}, "valence_band_from_the_vacuum_eV": {"HSE06": -7.02, "screened hybrid": -7.26, "r²SCAN+rVV10": -6.68, "rev-vdW-DF2": -6.56, "r²SCAN+rVV10 with spin–orbit coupling": -6.6}, "static_screening_length_in_r²SCAN+rVV10_Å": 37.1, "carriers_trapped_by_the_perfect_sheet": {"about": "In the same cells and methods, the sheet with no defect was searched for a pair of holes or of electrons that traps itself, from joined atoms and broken bonds, and in HSE06 for a single carrier, from a few distortions. A positive depth means that they are lower trapped than in the band, and a negative one that the state is metastable. No barrier to trapping was calculated, and none of this was checked against a measurement.", "states": [{"carriers": "an electron", "structure_in_HSE06": "No bond is made or broken. The largest moment is 0.37 μB, on Pt.", "transition": "(0/-1)", "below_the_conduction_band_eV": {"HSE06": -0.29, "screened hybrid": 0.0}}, {"carriers": "a hole", "structure_in_HSE06": "No bond is made or broken. The largest moment is 0.27 μB, on S.", "transition": "(+1/0)", "above_the_valence_band_eV": {"HSE06": -0.38}}]}, "formation_energy_eV_per_formula_unit": {"HSE06": -1.43, "r²SCAN+rVV10": -1.1, "rev-vdW-DF2": -0.99}}, "formation_energy_when_neutral_eV": {"caution": "Some of these results are doubtful; see the notes after them.", "from hcp Co": {"HSE06": 1.3}, "notes_on_the_results": {"caution": ["At the charge 0 the adatom has sunk in and pushed the atom under it towards the other face, nearly as a split interstitial, so this isn't a plain adatom's value. At the charge 0 the same atoms were 0.4 eV lower as another defect, in HSE06, which isn't counted."]}}, "energy_released_as_the_free_neutral_atom_joins_the_sheet_eV": {"HSE06": 1.94}, "charge_with_the_Fermi_level_at_mid_gap": {"HSE06": "+1 or 0", "screened hybrid": "+1 or 0"}, "charges_stable_within_the_gap": {"HSE06": [1, 0, -1], "screened hybrid": [1, 0, -1]}, "charge_transition_levels": [{"transition": "(+2/+1)", "from_the_vacuum_eV": {"HSE06": -7.19, "screened hybrid": -7.27, "r²SCAN+rVV10": -7.26, "rev-vdW-DF2": -7.24, "r²SCAN+rVV10 with spin–orbit coupling": -7.28}, "above_the_valence_band_eV": {"HSE06": -0.17, "screened hybrid": -0.01, "r²SCAN+rVV10": -0.58, "rev-vdW-DF2": -0.67, "r²SCAN+rVV10 with spin–orbit coupling": -0.68}, "below_the_conduction_band_eV": {"HSE06": 2.86, "screened hybrid": 3.17, "r²SCAN+rVV10": 2.65, "rev-vdW-DF2": 2.43, "r²SCAN+rVV10 with spin–orbit coupling": 2.7}}, {"transition": "(+1/0)", "caution": "Some of these results are doubtful; see the notes after them.", "from_the_vacuum_eV": {"HSE06": -5.63, "screened hybrid": -5.67}, "above_the_valence_band_eV": {"HSE06": 1.39, "screened hybrid": 1.59}, "below_the_conduction_band_eV": {"HSE06": 1.3, "screened hybrid": 1.57}, "notes_on_the_results": {"caution": ["At the charge 0 the adatom has sunk in and pushed the atom under it towards the other face, nearly as a split interstitial, so this level may join two forms. At the charge 0 the same atoms were 0.4 eV lower as another defect, in HSE06, which isn't counted."]}}, {"transition": "(0/-1)", "caution": "Some of these results are doubtful; see the notes after them.", "from_the_vacuum_eV": {"HSE06": -4.53, "screened hybrid": -4.8}, "above_the_valence_band_eV": {"HSE06": 2.48, "screened hybrid": 2.47}, "below_the_conduction_band_eV": {"HSE06": 0.2, "screened hybrid": 0.69}, "notes_on_the_results": {"caution": ["At the charges 0 and -1 the adatom has sunk in and pushed the atom under it towards the other face, nearly as a split interstitial, so this isn't a plain adatom's value. At the charge 0 the same atoms were 0.4 eV lower as another defect, in HSE06, which isn't counted. At the charge -1 the same atoms were 0.7 eV lower as another defect, in r²SCAN+rVV10's rough search, which may be this same form."]}}], "agreement_of_the_methods": "HSE06 and screened hybrid agree on its charge at mid-gap, though a level lies close to there. From the vacuum, the 4 functionals' (+2/+1) levels span 0.08 eV, or 3% of HSE06's gap. From the vacuum, the 2 functionals' (+1/0) levels span 0.04 eV, or 1% of HSE06's gap. From the vacuum, the 2 functionals' (0/-1) levels span 0.27 eV, or 10% of HSE06's gap.", "states": [{"charge": 2, "method": "HSE06", "net_spin_μB": 3, "structure": "One Co lies 1.26 Å beyond the sheet's outer plane of atoms, in line with a site of Pt along the normal, with 3 S at 2.33 Å and 1 Pt at 2.62 Å.", "largest_moments_μB": ["Co 2.62", "S 0.06", "S 0.06", "S 0.06"], "Bader_charges_e": ["Co +1.07"], "one_electron_levels_in_the_gap_eV": {"HSE06": ["2.09: up, empty, 47% on S, 32% on Pt, 21% on Co", "2.40 (×2): up, empty, 60% on S, 37% on Pt", "2.52 (×2): up, empty, 60% on S, 39% on Pt", "1.82 (×2): down, empty, 57% on Co, 28% on S, 14% on Pt", "1.87: down, empty, 72% on Co, 18% on S, 10% on Pt", "2.28: down, empty, 48% on S, 34% on Pt, 18% on Co", "2.46 (×2): down, empty, 59% on S, 36% on Pt, 5% on Co", "2.64 (×2): down, empty, 56% on S, 37% on Pt, 7% on Co"], "r²SCAN+rVV10 with spin–orbit coupling": ["0.72: empty", "0.82 (×2): empty", "1.50: empty", "1.64 (×2): empty", "1.67: empty", "1.73 (×2): empty", "1.77: empty", "1.81: empty", "1.86: empty", "1.89: empty"]}, "charge_correction_eV": 3.53, "nearest_atoms": ["Co 0.00 0.00 2.51", "S 0.00 1.98 1.27", "S 1.71 -0.99 1.27", "S -1.71 -0.99 1.27", "Pt 0.00 0.00 -0.11"]}, {"charge": 1, "method": "HSE06", "net_spin_μB": 2, "structure": "One Co lies 1.31 Å beyond the sheet's outer plane of atoms, in line with a site of Pt along the normal, with 3 S at 2.36 Å and 1 Pt at 2.69 Å.", "largest_moments_μB": ["Co 1.94"], "Bader_charges_e": ["Co +0.71"], "one_electron_levels_in_the_gap_eV": {"HSE06": ["2.43: up, empty, 53% on S, 38% on Pt, 10% on Co", "2.66 (×2): up, empty, 59% on S, 38% on Pt", "0.06 (×2): down, filled, 58% on Co, 33% on S, 9% on Pt", "0.28: down, filled, 71% on Co, 20% on S, 9% on Pt", "2.48: down, empty, 54% on S, 39% on Pt, 7% on Co", "2.61 (×2): down, empty, 59% on S, 38% on Pt"], "r²SCAN+rVV10 with spin–orbit coupling": ["0.16: filled", "0.22: filled", "0.53: filled", "1.72 (×2): empty", "1.78 (×2): empty", "1.88: empty", "1.91: empty", "1.96 (×3): empty", "1.99: empty"]}, "charge_correction_eV": 0.92, "nearest_atoms": ["Co 0.00 0.00 2.50", "S -1.70 -0.99 1.19", "S 0.01 1.96 1.19", "S 1.71 -0.99 1.19", "Pt 0.01 0.00 -0.19"], "next_states_found": [{"higher_by_eV": {"HSE06": 0.39}, "net_spin_μB": 2, "structure": "One Co lies 1.13 Å beyond the sheet's outer plane of atoms, in line with a site of S on the sheet's far side along the normal, with 3 S at 2.32 Å and 3 Pt at 3.12 Å."}, {"higher_by_eV": {"HSE06": 0.9}, "net_spin_μB": 2, "structure": "One Pt lies 1.02 Å along the normal and 0.36 Å sideways from a site of Pt, with 4 S at 2.27 (×2), 2.33 and 2.36 Å and 1 Co at 2.76 Å. From it, that site's other neighbours are 2 S at 3.64 Å. One Co lies 1.64 Å along the normal and 0.27 Å sideways from a site of Pt, with 3 S at 2.26 (×2) and 2.30 Å and 1 Pt at 2.76 Å. The sheet bends by 0.2 Å across the cell."}]}, {"charge": 0, "method": "HSE06", "net_spin_μB": 3, "structure": "One Co lies 0.48 Å beyond the sheet's outer plane of atoms, in line with a site of Pt along the normal, with 3 S at 2.26 (×2) and 2.32 Å and 1 Pt at 2.60 Å. Of the host's atoms, these have drawn apart: Pt–S from 2.38 to 3.51 Å (×2). The sheet bends by 0.2 Å across the cell.", "largest_moments_μB": ["Co 2.58", "Pt 0.08", "S 0.06", "S 0.06"], "Bader_charges_e": ["Co +0.97"], "one_electron_levels_in_the_gap_eV": {"HSE06": ["0.04: up, filled, 72% on S, 21% on Pt, 7% on Co", "0.45: up, filled, 63% on S, 36% on Pt", "0.54: up, filled, 60% on S, 39% on Pt", "2.54: up, empty, 58% on S, 41% on Pt", "0.44: down, filled, 63% on S, 36% on Pt", "0.51: down, filled, 60% on S, 37% on Pt", "2.47: down, empty, 49% on S, 34% on Pt, 17% on Co", "2.56 (×2): down, empty, 48% on S, 32% on Pt, 20% on Co"]}, "nearest_atoms": ["Co 0.00 0.00 1.62", "S -0.25 2.25 1.51", "S 1.82 -1.34 1.51", "S -1.88 -1.08 0.81", "Pt -0.45 -0.26 -0.93", "S 1.56 0.90 -1.34", "Pt 1.50 2.92 0.02", "Pt 3.27 -0.16 0.02"], "next_states_found": [{"higher_by_eV": {"HSE06": 0.18}, "net_spin_μB": 3, "structure": "One Co lies 0.91 Å beyond the sheet's outer plane of atoms, in a hollow, with 3 S at 2.23 and 2.41 (×2) Å and 1 Pt at 2.47 Å. Of the host's atoms, these have drawn apart: Pt–S from 2.38 to 3.29 Å. The sheet bends by 0.2 Å across the cell."}, {"higher_by_eV": {"HSE06": 0.26}, "net_spin_μB": 1, "structure": "One Co lies 1.07 Å beyond the sheet's outer plane of atoms, in line with a site of Pt along the normal, with 3 S at 2.25 and 2.38 (×2) Å and 1 Pt at 2.58 Å. Of the host's atoms, these have drawn apart: Pt–S from 2.38 to 2.99 Å. Its moments are opposed (a broken-symmetry state), so this isn't a true gap between multiplets."}]}, {"charge": -1, "method": "HSE06", "net_spin_μB": 2, "structure": "One Co lies 0.38 Å beyond the sheet's outer plane of atoms, in a hollow, with 3 S at 2.21 (×2) and 2.33 Å and 1 Pt at 2.59 Å. Of the host's atoms, these have drawn apart: Pt–S from 2.38 to 3.55 Å (×2). The sheet bends by 0.2 Å across the cell.", "largest_moments_μB": ["Co 1.95", "Pt 0.05"], "Bader_charges_e": ["Co +0.67"], "one_electron_levels_in_the_gap_eV": {"HSE06": ["0.06: up, filled, 72% on S, 26% on Pt", "0.11: up, filled, 56% on S, 29% on Pt, 14% on Co", "0.18: up, filled, 61% on S, 22% on Co, 17% on Pt", "0.27: up, filled, 57% on S, 23% on Co, 20% on Pt", "0.60: up, filled, 59% on S, 22% on Pt, 19% on Co", "0.65: up, filled, 60% on S, 32% on Pt, 8% on Co", "0.92: up, filled, 55% on S, 33% on Pt, 12% on Co", "2.67: up, empty, 58% on S, 40% on Pt", "0.07: down, filled, 70% on S, 29% on Pt", "0.45: down, filled, 38% on Co, 36% on S, 25% on Pt", "0.55: down, filled, 59% on S, 36% on Pt, 5% on Co", "0.92: down, filled, 63% on Co, 26% on S, 12% on Pt", "1.06: down, filled, 42% on S, 34% on Co, 24% on Pt", "1.21: down, filled, 56% on Co, 32% on S, 12% on Pt", "2.68: down, empty, 58% on S, 41% on Pt"], "r²SCAN+rVV10 with spin–orbit coupling": ["0.05: filled", "0.14: filled", "0.33 (×2): filled", "0.46: filled", "0.51: filled", "0.60: filled", "0.69: filled", "0.93: filled", "0.98: filled", "1.04: filled", "1.12: filled", "1.92 (×2): empty"]}, "charge_correction_eV": 0.79, "nearest_atoms": ["Co 0.00 0.00 1.49", "S 1.70 -1.41 1.48", "S -0.37 2.18 1.49", "S -1.91 -1.10 0.73", "Pt -0.56 -0.32 -1.02", "S 1.48 0.85 -1.38", "Pt 3.16 -0.23 0.01", "Pt 1.38 2.85 0.01", "S 3.15 1.82 1.19"], "next_states_found": [{"higher_by_eV": {"HSE06": 0.09}, "net_spin_μB": 2, "structure": "One Co lies 0.66 Å beyond the sheet's outer plane of atoms, in line with a site of Pt along the normal, with 3 S at 2.25 (×2) and 2.29 Å and 1 Pt at 2.73 Å. Of the host's atoms, these have drawn apart: Pt–S from 2.38 to 3.41 Å (×2). The sheet bends by 0.2 Å across the cell."}, {"higher_by_eV": {"HSE06": 0.23}, "net_spin_μB": 2, "structure": "One Co lies 0.95 Å beyond the sheet's outer plane of atoms, in line with a site of Pt along the normal, with 3 S at 2.24 and 2.38 (×2) Å and 1 Pt at 2.55 Å. Of the host's atoms, these have drawn apart: Pt–S from 2.38 to 3.24 Å. The sheet bends by 0.2 Å across the cell."}]}], "lowest_neutral_shapes_of_the_search": [{"method": "r²SCAN+rVV10, roughly, in the small cell", "above_the_lowest_eV": 0.0, "net_spin_μB": 3, "structure": "One Co lies 0.93 Å beyond the sheet's outer plane of atoms, in line with a site of Pt along the normal, with 3 S at 2.19 and 2.31 (×2) Å and 1 Pt at 2.50 Å. Of the host's atoms, these have drawn apart: Pt–S from 2.39 to 3.15 Å."}, {"method": "r²SCAN+rVV10, roughly, in the small cell", "above_the_lowest_eV": 0.23, "net_spin_μB": 1, "structure": "One Co lies 0.52 Å beyond the sheet's outer plane of atoms, in a hollow, with 3 S at 2.11, 2.22 and 2.35 Å and 3 Pt at 2.56, 2.73 and 2.95 Å. Of the host's atoms, these have drawn apart: Pt–S from 2.39 to 3.23 Å."}, {"method": "r²SCAN+rVV10, roughly, in the small cell", "above_the_lowest_eV": 0.24, "net_spin_μB": 3, "structure": "One Co lies 1.21 Å beyond the sheet's outer plane of atoms, in line with a site of Pt along the normal, with 3 S at 2.29 Å and 1 Pt at 2.61 Å."}, {"method": "r²SCAN+rVV10, roughly, in the small cell", "above_the_lowest_eV": 0.3, "net_spin_μB": 3, "structure": "One Co lies 0.90 Å beyond the sheet's outer plane of atoms, in line with a site of S on the sheet's far side along the normal, with 3 S at 2.23 Å and 3 Pt at 2.94 (×2) and 2.95 Å."}], "the_same_neutral_atoms_as_another_defect": {"lower_by_eV": {"HSE06": 0.38}, "method": "HSE06", "net_spin_μB": 3, "structure": "One Pt lies 1.44 Å along the normal and 0.29 Å sideways from a site of Pt, with 3 S at 2.25 (×2) and 2.27 Å and 1 Co at 2.52 Å. From it, that site's other neighbours are 3 S at 3.43 and 3.76 (×2) Å. One Co lies 1.06 Å along the normal from a site of Pt, with 3 S at 2.30 Å and 1 Pt at 2.52 Å."}, "run_times": ["r²SCAN+rVV10 single point in our DFT code (36 atoms): 13 s on 4 vCPUs (AMD EPYC).", "r²SCAN+rVV10 rough relaxations of the search, up to eight in turn, in our DFT code, 24 runs (37 atoms): 113 to 3,037 s each on 4 vCPUs (AMD EPYC 9755).", "relaxations with a learned potential, and not DFT (37 atoms): 5 s on one shared H100.", "r²SCAN+rVV10 single point in our DFT code, 6 runs (75 to 76 atoms): 23 to 210 s each on 16 vCPUs (AMD EPYC, AMD EPYC 9755).", "r²SCAN+rVV10 relaxation in our DFT code, 20 runs (76 atoms): 140 to 1,286 s each on 16 vCPUs (AMD EPYC 9755, Intel Xeon 6975P-C).", "HSE06 single point in our DFT code (75 atoms): 12 s on one H200.", "HSE06 relaxation in our DFT code, 20 runs (76 atoms): 14 to 42 s each on one H100.", "r²SCAN+rVV10 search for a lower electronic state in our DFT code, 5 runs (76 atoms): 325 to 457 s each on 16 vCPUs (AMD EPYC 9755).", "HSE06 search for a lower electronic state in our DFT code, 6 runs (76 atoms): 26 to 49 s each on one H100.", "screened hybrid single point in our DFT code (75 atoms): 20 s on one H200.", "screened hybrid single point with a search for a lower electronic state in our DFT code, 4 runs (76 atoms): 62 to 98 s each on one H100.", "rev-vdW-DF2 single point in our DFT code (75 atoms): 12 s on 16 vCPUs (AMD EPYC).", "rev-vdW-DF2 relaxation with a search for a lower electronic state in our DFT code, 4 runs (76 atoms): 142 to 179 s each on 16 vCPUs (AMD EPYC 9755).", "r²SCAN+rVV10 spin–orbit single point in our DFT code (75 atoms): 12 s on one H200.", "r²SCAN+rVV10 spin–orbit single point with a search for a lower electronic state in our DFT code, 4 runs (76 atoms): 23 to 32 s each on one H100."]}